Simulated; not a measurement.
{"formula": "Ba2Pd6InGe", "space_group": "C2/m", "property": "relaxed structure and formation energy", "method": {"name": "r²SCAN", "program": "dft", "known_error": "On alloys and other crystals with few anions or none in our tests, it missed measured formation enthalpies by 0.05 eV per atom and volumes by 1.5% on average. Its competing phases and elements may have used any of our builds. Put on one zero, their energies agreed within 0.13 meV per atom in nine of ten, but about one magnetic run in fifty ended in another state."}, "notes": ["A learned potential took the relaxation's first steps, and DFT finished it. No distortion of lower symmetry was looked for, except any that an order of spins or orbitals brings, so the crystal may be unstable against one.", "The hull is built from a list of measured and predicted phases of these elements, in the same method. Most of those were relaxed by a learned potential and then loosely by DFT, which in a few left the potential's cell as it was.", "In our tests the cohesive energies of 22 transition metals missed by 0.4 eV per atom on average, and a compound carries its elements' errors in proportion.", "The states at the Fermi level are averaged over about 0.1 eV.", "A label such as Pd1 counts that element's sites, in the structure's order.", "Our list of phases has no other structure of this formula, so none was compared."], "structure": {"cell": {"a": 12.28, "b": 5.732, "c": 8.498, "beta": 129.98}, "sites": [["Ba", "4i", 0.25, 0, 0.7957], ["Pd", "4i", 0.2518, 0, 0.3851], ["Pd", "8j", 0.0276, 0.2464, 0.2928], ["In", "2a", 0, 0, 0], ["Ge", "2d", 0, 0.5, 0.5]], "relaxed_in": "r²SCAN", "before_relaxation": {"source": "a calculated one from the Alexandria database", "space_group": "C2/m", "cell": {"a": 12.378, "b": 5.807, "c": 8.549, "beta": 129.84}, "sites": [["Ba", "4i", 0.2521, 0, 0.7965], ["Pd", "4i", 0.252, 0, 0.3874], ["Pd", "8j", 0.0265, 0.246, 0.2924], ["In", "2a", 0, 0, 0], ["Ge", "2d", 0, 0.5, 0.5]]}}, "values": {"formation_energy_eV_per_atom": -0.625, "energy_above_hull_meV_per_atom": 43, "cohesive_energy_eV_per_atom": 4.12, "band_gap_eV": 0.0, "states_at_fermi_level_per_eV_per_atom": 0.36, "unenhanced_sommerfeld_coefficient_mJ_per_K2_per_mol_of_atoms": 0.84, "density_g_per_cm3": 7.97, "volume_Å3_per_atom": 22.92, "magnetic_order": "none", "dimensions_of_bonding": 3, "is_polar": false, "nearest_neighbours_Å": {"Pd–Ge": 2.47, "Pd–In": 2.69, "Ba–Pd": 3.25}, "neighbours": {"Ba": "11 Pd at 3.25 to 3.62 Å and 2 In at 3.72 Å", "Pd1": "1 Ge at 2.53 Å, 1 In at 2.70 Å, 4 Pd at 2.72 Å and 3 Ba (2 at 3.25 and 1 at 3.50 Å) [2 more Pd at 3.48 Å]", "Pd2": "1 Ge at 2.47 Å, 1 In at 2.69 Å, 4 Pd (2 at 2.72, 1 at 2.83 and 1 at 2.91 Å) and 4 Ba (1 at 3.30, 2 at 3.57 and 1 at 3.62 Å)", "In": "6 Pd (4 at 2.69 and 2 at 2.70 Å) and 4 Ba at 3.72 Å", "Ge": "6 Pd (4 at 2.47 and 2 at 2.53 Å)"}, "shortest_distances_of_other_pairs_Å": {"Ba–Ge": 3.75}, "lowest_mixture_of_other_formulas": [{"formula": "BaPd3Ge", "space_group": "I4_1md", "share_of_atoms": 0.5, "formation_energy_eV_per_atom": -0.681, "structure_is_by_analogy": true}, {"formula": "BaPd2", "space_group": "Fd-3m", "share_of_atoms": 0.2, "formation_energy_eV_per_atom": -0.648, "structure_is_from": "the Materials Project"}, {"formula": "BaPd3In2", "space_group": "P6mm", "share_of_atoms": 0.2, "formation_energy_eV_per_atom": -0.707, "structure_is_from": "our own calculations"}, {"formula": "Pd2In", "space_group": "Pnma", "share_of_atoms": 0.1, "formation_energy_eV_per_atom": -0.566, "structure_is_from": "the Materials Project"}], "energy_above_that_mixture_meV_per_atom": 43}, "notes_on_the_results": {"notes": ["The formation energy is relative to bcc Ba, fcc Pd (ferromagnetic in r²SCAN, unlike the real metal; the moments lower that metal by about 10 meV per Pd atom), tetragonal In and diamond Ge.", "No lower state came from starting with parallel spins."]}, "run_times": {"relaxation_and_ground_state": ["The learned potential PET-MAD, first guess at the structure, which DFT may not use (10 atoms): 9 s on 4 vCPUs (AMD EPYC).", "r²SCAN single point, 2 runs (10 atoms): 15 s (144 k-points, light settings) and 25 s (45 k-points, spin-polarised) on 4 vCPUs (Intel Xeon).", "r²SCAN single point, 3 runs (10 atoms): from 8 s to 13 s (both of those: 144 k-points, spin-polarised, light settings) on 16 vCPUs, summing to 30 s.", "r²SCAN relaxation (10 atoms, 180 k-points, 5 steps): 22 s on 16 vCPUs (Intel Xeon).", "r²SCAN single point with band energies (10 atoms, 200 k-points, bands at 300 k-points): 16 s on 16 vCPUs (Intel Xeon).", "Together these used 21 vCPU-minutes."]}}